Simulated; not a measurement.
{"material": "In(101) on C(111) (diamond structure)", "family": "metal films on covalent crystals", "design": {"metal": "In(101)", "substrate": "diamond(111)"}, "interface": "In(101) on C(111) (diamond structure)", "metal_structure": "body-centred tetragonal", "model": "A clean film on a clean face, at 0 K. It is strained to a common cell with at least six of its atoms to a layer, and never to a smaller one or a multiple of that, even where the two lattices match, so it usually meets the face at many different sites. The work of adhesion is the work to part them, or twice the metal's surface energy if that is less. The contact angle follows from it by the Young–Dupré equation.", "method": "r²SCAN+rVV10 with PAW at 450 eV, in the DFT code. The learned potential PET-MAD searched for the face's reconstruction and the film's placing, and DFT relaxed the lowest that it found, with the ceramic's lower half held and the film's outer layers rigid. There is no dipole correction. The ceramic's surface energy is for a slab 32 Å thick, with four times the layers of the one under the film and all its atoms free, by r²SCAN+rVV10, with its own PAW datasets and a smooth cutoff centred on 450 eV, with a dipole correction and 0.05 eV of smearing. A slab half as thick gives the same within 1%. Each material's crystal, the ceramic's surface energy, the metal's and an insulator's band edges were calculated once beforehand, and aren't among this design's timed runs. The crystals and edges are from the DFT code, and a surface energy whose method isn't given above is from the DFT code.", "check_against_measurements": {"summary": "This method failed its check. The work of adhesion was compared with published wetting, mostly read at second hand. Nearly all is of liquid drops, whose works were divided by 0.78, the median ratio of the liquids' measured tensions to the calculated surface energies. On 27 pairs, changes were 0.65 J/m² off, where 0.45 was allowed and predicting none gives 0.61, and the values were 0.7 J/m² too high on average, perhaps because the measured faces were oxidised. Changes of metal on one crystal were 0.44 off, against 0.70, and changes of crystal 0.92, against 0.36. The angle was not scored, and the height and the barrier are unchecked. Only six of the listed crystals were compared, and no film of Sb, Bi or a compound.", "properties": {}}, "caution": "Some of these results are doubtful; see the notes after them.", "work_of_adhesion_J_per_m2": 0.63, "work_to_part_J_per_m2": 0.63, "work_to_part_before_sides_relax_J_per_m2": 0.71, "work_to_part_by_PET_MAD_J_per_m2": 0.16, "given_back_as_sides_relax_J_per_m2": {"film": 0.04, "ceramic": 0.05}, "contact_angle_degrees": 78, "metal_surface_energy_J_per_m2": 0.52, "ceramic_surface_energy_mean_of_both_faces_J_per_m2": 4.15, "first_layer_above_highest_ceramic_atom_angstrom": 2.75, "first_layer_to_nearest_ceramic_atom": {"In–C": {"least_angstrom": 2.63, "mean_angstrom": 3.01, "film_atoms": 7, "film_atoms_near_the_least": 4, "near_means_within_angstrom": 0.35}}, "in_the_top_angstrom_of_a_cell_of_the_bare_face": "4 C", "area_angstrom2": 65.8, "film_principal_strains": [0.0204, -0.0304], "angle_as_laid_between_film_shortest_in_plane_bond_and_face_shortest_repeat_degrees": 10.9, "k_mesh": [4, 4, 1], "electron_barrier_with_HSE06_edges_eV": 3.78, "ceramic_HSE06_gap_on_its_mesh_eV": 5.34, "barrier_range_over_the_middle_atoms_eV": 0.27, "barrier_definition": "The bulk's HSE06 conduction edge, lined up on the electrostatic potential at the slab's middle atoms, less the slab's r²SCAN+rVV10 Fermi level. The range is the span of those atoms' line-ups. That span is between single sites of a thin, relaxed slab, and isn't the mean's error. In 173 test designs the innermost atoms alone moved the mean by at most about 0.25 eV.", "bulk_HSE06_and_r2SCAN_edges_seconds_on_16_CPUs": 7, "structure_relaxed_by_PET_MAD": {"cell_angstrom": [[7.548, 4.358, 0.0], [-0.0, 8.715, 0.0], [0.0, 0.0, 29.286]], "elements": ["C", "C", "C", "C", "C", "C", "C", "C", "C", "C", "C", "C", "C", "C", "C", "C", "C", "C", "C", "C", "C", "C", "C", "C", "C", "C", "C", "C", "C", "C", "C", "C", "C", "C", "C", "C", "C", "C", "C", "C", "C", "C", "C", "C", "C", "C", "C", "C", "C", "C", "C", "C", "C", "C", "C", "C", "C", "C", "C", "C", "C", "C", "C", "C", "C", "C", "C", "C", "C", "C", "C", "C", "C", "C", "C", "C", "C", "C", "C", "C", "C", "C", "C", "C", "C", "C", "C", "C", "C", "C", "C", "C", "C", "C", "C", "C", "In", "In", "In", "In", "In", "In", "In", "In", "In", "In", "In", "In", "In", "In", "In", "In", "In", "In", "In", "In", "In", "In", "In", "In", "In", "In", "In", "In"], "positions_angstrom": [[3.088, 9.838, 5.502], [4.346, 3.302, 5.502], [5.604, 5.48, 5.502], [6.862, 7.659, 5.502], [0.572, 5.48, 5.502], [1.83, 7.659, 5.502], [5.7, 9.783, 6.195], [6.958, 11.962, 6.195], [0.668, 1.068, 6.195], [1.926, 3.247, 6.195], [3.184, 5.425, 6.195], [4.442, 7.604, 6.195], [1.863, 9.094, 5.5], [3.121, 2.557, 5.5], [4.379, 4.736, 5.5], [5.637, 6.915, 5.5], [6.895, 9.094, 5.5], [0.605, 6.915, 5.5], [4.274, 9.154, 6.2], [5.532, 11.333, 6.2], [6.79, 4.796, 6.2], [0.5, 2.618, 6.2], [1.758, 4.796, 6.2], [3.016, 6.975, 6.2], [1.195, 0.762, 7.734], [2.453, 2.941, 7.734], [3.711, 5.12, 7.734], [4.969, 7.299, 7.734], [6.227, 9.478, 7.734], [7.485, 11.657, 7.734], [3.811, 9.421, 7.754], [5.069, 11.6, 7.754], [6.327, 5.063, 7.754], [0.037, 2.884, 7.754], [1.295, 5.063, 7.754], [2.553, 7.242, 7.754], [0.0, 0.0, 8.259], [1.258, 2.179, 8.259], [2.516, 4.358, 8.259], [3.774, 6.537, 8.259], [5.032, 8.715, 8.259], [6.29, 10.894, 8.259], [2.516, 8.715, 8.259], [3.774, 2.179, 8.259], [5.032, 4.358, 8.259], [6.29, 6.537, 8.259], [-0.0, 4.358, 8.259], [1.258, 6.537, 8.259], [-0.003, 0.002, 9.91], [1.256, 2.181, 9.912], [2.514, 4.36, 9.914], [3.772, 6.538, 9.911], [5.029, 8.718, 9.91], [6.286, 10.897, 9.91], [2.508, 8.72, 9.743], [3.766, 2.184, 9.742], [5.024, 4.363, 9.742], [6.282, 6.542, 9.744], [-0.007, 4.363, 9.746], [1.25, 6.541, 9.745], [2.568, 10.138, 10.312], [3.827, 3.602, 10.314], [5.085, 5.78, 10.311], [6.343, 7.959, 10.312], [0.051, 5.781, 10.313], [1.31, 7.959, 10.31], [4.98, 10.198, 10.337], [6.24, 3.661, 10.336], [7.499, 5.839, 10.336], [1.211, 3.66, 10.34], [2.467, 5.84, 10.339], [3.724, 8.019, 10.336], [1.9, 1.813, 12.614], [3.165, 3.989, 12.633], [4.407, 6.171, 12.569], [5.666, 8.336, 12.575], [6.929, 10.523, 12.589], [0.642, 8.354, 12.574], [4.498, 10.477, 11.855], [5.754, 3.938, 11.859], [7.01, 6.117, 11.866], [0.726, 3.939, 11.871], [1.982, 6.123, 11.87], [3.238, 8.302, 11.863], [0.642, 1.07, 12.567], [1.904, 3.26, 12.589], [3.171, 5.451, 12.576], [4.427, 7.615, 12.558], [5.672, 9.795, 12.605], [6.932, 11.97, 12.596], [3.075, 9.849, 11.853], [4.33, 3.311, 11.849], [5.591, 5.486, 11.857], [6.851, 7.663, 11.863], [0.559, 5.488, 11.865], [1.82, 7.669, 11.859], [2.653, 7.104, 15.766], [5.13, 9.478, 15.168], [7.031, 12.13, 15.242], [3.707, 12.777, 15.162], [9.372, 14.524, 15.226], [5.911, 15.111, 15.777], [8.159, 8.849, 15.811], [7.82, 10.684, 18.402], [2.456, 8.798, 18.416], [4.609, 11.244, 18.194], [8.928, 16.143, 18.438], [6.752, 13.699, 18.432], [3.517, 14.294, 18.418], [5.66, 8.209, 18.441], [9.211, 9.688, 21.086], [3.82, 7.82, 21.086], [5.976, 10.31, 21.086], [2.741, 10.933, 21.086], [8.132, 12.8, 21.086], [4.898, 13.423, 21.086], [7.054, 15.913, 21.086], [9.431, 11.676, 23.786], [4.039, 9.809, 23.786], [6.196, 12.299, 23.786], [2.961, 12.921, 23.786], [8.352, 14.789, 23.786], [5.118, 15.412, 23.786], [7.274, 9.186, 23.786]]}, "structure_relaxed_by_DFT": {"cell_angstrom": [[7.548, 4.358, 0.0], [-0.0, 8.715, 0.0], [0.0, 0.0, 29.286]], "elements": ["C", "C", "C", "C", "C", "C", "C", "C", "C", "C", "C", "C", "C", "C", "C", "C", "C", "C", "C", "C", "C", "C", "C", "C", "C", "C", "C", "C", "C", "C", "C", "C", "C", "C", "C", "C", "C", "C", "C", "C", "C", "C", "C", "C", "C", "C", "C", "C", "C", "C", "C", "C", "C", "C", "C", "C", "C", "C", "C", "C", "C", "C", "C", "C", "C", "C", "C", "C", "C", "C", "C", "C", "C", "C", "C", "C", "C", "C", "C", "C", "C", "C", "C", "C", "C", "C", "C", "C", "C", "C", "C", "C", "C", "C", "C", "C", "In", "In", "In", "In", "In", "In", "In", "In", "In", "In", "In", "In", "In", "In", "In", "In", "In", "In", "In", "In", "In", "In", "In", "In", "In", "In", "In", "In"], "positions_angstrom": [[3.088, 9.838, 5.502], [4.346, 3.302, 5.502], [5.604, 5.48, 5.502], [6.862, 7.659, 5.502], [0.572, 5.48, 5.502], [1.83, 7.659, 5.502], [5.7, 9.783, 6.195], [6.958, 11.962, 6.195], [0.668, 1.068, 6.195], [1.926, 3.247, 6.195], [3.184, 5.425, 6.195], [4.442, 7.604, 6.195], [1.863, 9.094, 5.5], [3.121, 2.557, 5.5], [4.379, 4.736, 5.5], [5.637, 6.915, 5.5], [6.895, 9.094, 5.5], [0.605, 6.915, 5.5], [4.274, 9.154, 6.2], [5.532, 11.333, 6.2], [6.79, 4.796, 6.2], [0.5, 2.618, 6.2], [1.758, 4.796, 6.2], [3.016, 6.975, 6.2], [1.195, 0.762, 7.734], [2.453, 2.941, 7.734], [3.711, 5.12, 7.734], [4.969, 7.299, 7.734], [6.227, 9.478, 7.734], [7.485, 11.657, 7.734], [3.811, 9.421, 7.754], [5.069, 11.6, 7.754], [6.327, 5.063, 7.754], [0.037, 2.884, 7.754], [1.295, 5.063, 7.754], [2.553, 7.242, 7.754], [0.0, 0.0, 8.259], [1.258, 2.179, 8.259], [2.516, 4.358, 8.259], [3.774, 6.537, 8.259], [5.032, 8.715, 8.259], [6.29, 10.894, 8.259], [2.516, 8.715, 8.259], [3.774, 2.179, 8.259], [5.032, 4.358, 8.259], [6.29, 6.537, 8.259], [0.0, 4.358, 8.259], [1.258, 6.537, 8.259], [-0.003, 0.0, 9.905], [1.256, 2.18, 9.906], [2.514, 4.358, 9.907], [3.771, 6.537, 9.906], [5.028, 8.717, 9.905], [6.286, 10.895, 9.906], [2.508, 8.719, 9.738], [3.766, 2.183, 9.738], [5.025, 4.361, 9.738], [6.283, 6.54, 9.739], [-0.007, 4.362, 9.741], [1.25, 6.539, 9.741], [2.57, 10.135, 10.314], [3.829, 3.599, 10.316], [5.089, 5.777, 10.314], [6.346, 7.957, 10.314], [0.053, 5.778, 10.316], [1.312, 7.956, 10.313], [4.979, 10.197, 10.339], [6.238, 3.66, 10.341], [7.496, 5.839, 10.338], [1.208, 3.66, 10.34], [2.464, 5.838, 10.34], [3.721, 8.018, 10.337], [1.903, 1.816, 12.586], [3.168, 3.98, 12.626], [4.406, 6.164, 12.566], [5.657, 8.334, 12.559], [6.917, 10.521, 12.573], [0.64, 8.358, 12.561], [4.507, 10.471, 11.846], [5.763, 3.931, 11.851], [7.018, 6.109, 11.855], [0.73, 3.933, 11.862], [1.989, 6.116, 11.86], [3.247, 8.296, 11.853], [0.651, 1.061, 12.571], [1.916, 3.246, 12.57], [3.181, 5.444, 12.568], [4.435, 7.613, 12.563], [5.675, 9.794, 12.615], [6.931, 11.967, 12.625], [3.081, 9.845, 11.844], [4.335, 3.306, 11.84], [5.594, 5.479, 11.844], [6.852, 7.658, 11.851], [0.561, 5.484, 11.857], [1.823, 7.666, 11.848], [2.496, 7.184, 15.523], [4.762, 9.619, 15.229], [6.835, 12.16, 15.268], [3.571, 12.756, 15.22], [9.011, 14.624, 15.331], [5.729, 15.212, 15.501], [7.917, 9.026, 15.578], [7.944, 10.904, 18.187], [2.592, 9.023, 18.191], [4.722, 11.484, 18.096], [9.051, 16.442, 18.183], [6.892, 13.969, 18.179], [3.646, 14.552, 18.156], [5.784, 8.398, 18.156], [9.301, 9.563, 20.819], [3.91, 7.695, 20.819], [6.066, 10.186, 20.819], [2.832, 10.808, 20.819], [8.223, 12.676, 20.819], [4.988, 13.298, 20.819], [7.145, 15.788, 20.819], [9.521, 11.552, 23.518], [4.13, 9.684, 23.518], [6.286, 12.174, 23.518], [3.051, 12.797, 23.518], [8.443, 14.664, 23.518], [5.208, 15.287, 23.518], [7.364, 9.062, 23.518]]}, "notes_on_the_results": {"warnings": ["The film lies on a thinner slab than the surface energy is for, and wasn't tried on a thicker one."]}, "run_times": ["search of a film's placings with PET-MAD (124 atoms): 103 s on 16 vCPUs (AMD EPYC).", "r²SCAN+rVV10 relaxation of a slab, 5 runs (28 to 124 atoms): 33 to 272 s each on 16 vCPUs (AMD EPYC, Intel Xeon).", "r²SCAN+rVV10 levels of a slab (124 atoms): 54 s on 16 vCPUs (AMD EPYC)."]}